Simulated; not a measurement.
{"formula": "Mn2Pt9Sb", "space_group": "P4/mmm", "property": "electric field gradients and quadrupole couplings", "method": {"name": "r²SCAN", "program": "dft", "known_error": "These runs use the DFT code's usual PAW data, as the ground state did."}, "notes": ["The gradients are for atoms at rest. Vzz is the tensor's principal value of largest size. A coupling is the size of eQVzz/h, for the isotope's tabulated quadrupole moment Q (Stone, IAEA, INDC(NDS)-0833, 2021). A site's number counts its element's sites in the structure's order.", "Spin–orbit coupling is left out, which can move the gradients at and beside Pt and Sb. In our tests it moved some heavy elements' by next to nothing, and Bi's in Bi₂Se₃ by over half.", "The gradients are those of the magnetic state, whose order, uneven filling of the orbitals or slight distortion can give a site a gradient or an asymmetry that the structure's symmetry forbids. Where it makes a site's atoms differ, the largest is given. An NQR line leaves out the hyperfine field of that order, which would split it.", "The remaining notes are on the crystal's structure and ground state.", "r²SCAN can give a metal moments that are too large, or that the real one lacks, and can choose the wrong order."], "caution": "Some of these results are doubtful; see the notes after them.", "structure": {"cell": {"a": 3.946, "c": 11.966}, "sites": [["Mn", "2g", 0, 0, 0.3399], ["Pt", "1c", 0.5, 0.5, 0], ["Pt", "2e", 0, 0.5, 0.5], ["Pt", "2h", 0.5, 0.5, 0.3375], ["Pt", "4i", 0, 0.5, 0.176], ["Sb", "1a", 0, 0, 0]], "relaxed_in": "r²SCAN", "starting_structure": "a calculated one from the Alexandria database"}, "values": {"sites": {"Mn": {"Vzz_1e21_V_per_m2": -0.13, "asymmetry": 0.0, "isotope": "55Mn", "quadrupole_coupling_size_MHz": 1.02, "highest_NQR_line_MHz": 0.305}, "Pt1": {"Vzz_1e21_V_per_m2": -20.1, "asymmetry": 0.0, "Vzz_axis": "along c"}, "Pt2": {"Vzz_1e21_V_per_m2": -3.35, "asymmetry": 0.07, "Vzz_axis": "at right angles to c"}, "Pt3": {"Vzz_1e21_V_per_m2": -2.74, "asymmetry": 0.0, "Vzz_axis": "along c"}, "Pt4": {"Vzz_1e21_V_per_m2": -10.9, "asymmetry": 0.12, "Vzz_axis": "at right angles to c"}, "Sb": {"Vzz_1e21_V_per_m2": 4.96, "asymmetry": 0.0, "isotope": "121Sb", "quadrupole_coupling_size_MHz": 65.1, "highest_NQR_line_MHz": 19.5}}}, "ground_state": {"method": "r²SCAN", "program": "dft", "energy_above_hull_meV_per_atom": 32, "magnetic_order": "antiferromagnetic"}, "notes_on_the_results": {"notes": ["At Pt2, a coarser mesh of k-points changes the gradient by 5%.", "By Löwdin's projections in the DFT code, Pt1's d orbitals hold 9.10 electrons, and dxy + dx²−y² − (dxz + dyz)/2 − dz² is −0.03, with z along the axis of Vzz; Pt2's d orbitals hold 9.01 electrons, and dxy + dx²−y² − (dxz + dyz)/2 − dz² is +0.10, with z along the axis of Vzz; Pt4's d orbitals hold 9.05 electrons, and dxy + dx²−y² − (dxz + dyz)/2 − dz² is +0.05, with z along the axis of Vzz. These counts move charge from anions to cations, so they compare only between sites with like neighbours, and to about 0.03 electron. A positive imbalance makes Vzz more positive, but uneven p orbitals, which aren't counted, often outweigh it.", "The gradient at Pt1, Pt2, Pt3 and Pt4 is what is left of large parts that cancel.", "At Mn and Sb, a coarser mesh of k-points may change the gradient by up to a quarter, or by 0.04 × 10²¹ V/m² where it is small.", "We haven't compared a gradient at Pt1, Pt2, Pt3 and Pt4 with measurement, so the known error doesn't cover it."]}, "run_times": {"this_property": ["r²SCAN single point with electric field gradients (24 atoms, 512 k-points, spin-polarised): 4.9 min on 16 vCPUs (Intel Xeon).", "r²SCAN single point with electric field gradients on a coarser k-mesh as a check (24 atoms, 324 k-points, spin-polarised): 2.5 min on 16 vCPUs (Intel Xeon).", "r²SCAN single point (24 atoms, 324 k-points, spin-polarised): 2.1 min on 16 vCPUs (Intel Xeon).", "Together these used 2.6 vCPU-hours."]}}